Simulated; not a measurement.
{"material": "amorphous Hf₀.₅In₀.₅O₁.₅N₀.₁₇ on GaN", "family": "amorphous insulators on GaN and silicon carbide", "design": {"channel": "GaN", "host": "Hf", "guest": "In", "share": 0.5, "nitrogen": 0.1}, "what": "one cell of amorphous Hf₀.₅In₀.₅O₁.₅N₀.₁₇", "formula": "Hf21In21N7O63", "method": "Quenched from the melt with the learned potential PET-MAD, which also gave the vibrations, and relaxed with its cell in r²SCAN (our DFT code). The gap with vibrations is from one snapshot, so its difference from the gap at rest is noisy. A gap is at Γ. It passes over one filled level for every 20 anions, and up to as many empty ones that are spread over fewer than ten atoms. The optical permittivity is from r²SCAN in VASP.", "check_against_measurements": {"summary": "Barriers for holes were compared with 18 photoemission values from three groups, mostly of simple oxides on GaN. A change of insulator within one group's values was 0.63 eV off, against 1.03 eV for predicting no change, but among the metal oxides alone it was hardly better than predicting no change. Barriers for electrons failed the same check (1.6 eV off, no better than no change), and oxynitrides, the interface's own dipole and the other properties are unchecked.", "properties": {"barrier for holes": {"bar": "missed, with an error in a change of 0.63 eV, where 0.5 was allowed and predicting no change gives 1.03", "least_change_taken_as_resolved": "0.65 eV"}}, "failed": {"barrier for electrons": "an error in a change of 1.63 eV, against a bar of 0.50 and 1.60 for predicting no change"}}, "known_limit": "Against 12 measured cases on GaN and SiC, ten of this method's conduction edges were within about 0.8 eV, as often high as low. MgO's was about 3 eV too low, and that of an oxide of Al and Ti 1.5 eV too high. So a change in the barrier for electrons between insulators was no better than predicting none.", "caveats": ["By our own rule, a cell is partly crystallised if its cations' strongest Bragg peak is over half a perfect crystal's. Glassy ones have 0.15 to 0.4 of it, and some lie between.", "The hybrid's gaps of these glasses can miss those of real films by about 2 eV either way. Silica's is 9.9 eV against a measured 8.9 (Afanas'ev and Stesmans, 2000), and MgO's barriers on GaN are 2.3 eV for holes and 0.1 for electrons, against a measured 1.2 and 2.8 (Supardan and colleagues, 2019)."], "quench_ps": 13.8, "partly_crystallised": false, "density_g_cm3": 7.481, "optical_permittivity_zz": 4.257, "gap_ev": {"r2scan": 2.172, "hse06": 3.051, "dielectric_dependent_pbe0": 3.656, "dielectric_dependent_pbe0_with_vibrations": 3.596}, "cations": {"Hf": {"anions_around": 6.19, "median_bond_angstrom": 2.102}, "In": {"anions_around": 4.857, "median_bond_angstrom": 2.131}}, "largest_force_left_ev_angstrom": 0.058, "structure_from_learned_potential": {"lattice_angstrom": [[11.745, 0.0, 0.0], [0.0, 11.745, 0.0], [0.0, 0.0, 11.745]], "sites_fractional": [["Hf", 0.8965, 0.4889, 0.7924], ["O", 0.714, 0.683, 0.264], ["In", 0.0418, 0.9133, 0.257], ["O", 0.8927, 0.6489, 0.8693], ["In", 0.3638, 0.3375, 0.3695], ["Hf", 0.0202, 0.7379, 0.7947], ["Hf", 0.1918, 0.3252, 0.8552], ["O", 0.0638, 0.0098, 0.665], ["O", 0.0954, 0.2187, 0.5373], ["N", 0.7617, 0.2432, 0.5331], ["O", 0.2461, 0.2192, 0.3148], ["In", 0.682, 0.2781, 0.3774], ["In", 0.274, 0.0884, 0.1686], ["O", 0.4914, 0.0266, 0.4496], ["O", 0.4414, 0.8951, 0.6019], ["O", 0.6716, 0.8777, 0.3925], ["O", 0.1325, 0.6651, 0.9086], ["In", 0.2971, 0.5782, 0.9277], ["O", 0.3575, 0.9898, 0.2869], ["Hf", 0.1874, 0.1338, 0.659], ["O", 0.4351, 0.7962, 0.3689], ["O", 0.9341, 0.3242, 0.0944], ["Hf", 0.6094, 0.6161, 0.6696], ["Hf", 0.2072, 0.8073, 0.9962], ["O", 0.6656, 0.2281, 0.7592], ["O", 0.3634, 0.4591, 0.4965], ["O", 0.4315, 0.1635, 0.1464], ["O", 0.2704, 0.9695, 0.0313], ["O", 0.7432, 0.1464, 0.0108], ["O", 0.1168, 0.8797, 0.8692], ["In", 0.361, 0.7712, 0.7022], ["In", 0.3464, 0.0643, 0.9071], ["O", 0.2897, 0.7579, 0.5324], ["O", 0.1256, 0.1616, 0.8198], ["O", 0.6891, 0.1108, 0.3075], ["Hf", 0.1169, 0.1358, 0.3897], ["Hf", 0.578, 0.788, 0.2735], ["O", 0.5184, 0.5902, 0.3207], ["In", 0.7229, 0.9858, 0.0847], ["O", 0.7941, 0.9617, 0.5498], ["N", 0.6764, 0.7772, 0.6853], ["O", 0.2062, 0.4295, 0.005], ["In", 0.5235, 0.7632, 0.9583], ["Hf", 0.6222, 0.8754, 0.5626], ["O", 0.2541, 0.2945, 0.693], ["O", 0.9075, 0.8732, 0.8241], ["Hf", 0.8026, 0.9921, 0.3739], ["Hf", 0.005, 0.0201, 0.8362], ["In", 0.0378, 0.4683, 0.0455], ["In", 0.3937, 0.3298, 0.0671], ["O", 0.9866, 0.4466, 0.4618], ["Hf", 0.4079, 0.5857, 0.1835], ["N", 0.9944, 0.5598, 0.1939], ["O", 0.1155, 0.804, 0.1464], ["In", 0.1478, 0.6471, 0.2432], ["In", 0.9542, 0.1597, 0.156], ["Hf", 0.5128, 0.0817, 0.2855], ["O", 0.2966, 0.2293, 0.9565], ["Hf", 0.9824, 0.6058, 0.5292], ["O", 0.51, 0.244, 0.3553], ["O", 0.4273, 0.6057, 0.6476], ["O", 0.019, 0.5685, 0.6995], ["O", 0.8745, 0.1216, 0.7877], ["O", 0.5531, 0.438, 0.7418], ["N", 0.7496, 0.4246, 0.3088], ["O", 0.6056, 0.0274, 0.657], ["O", 0.1539, 0.9509, 0.4077], ["O", 0.6266, 0.4667, 0.5331], ["N", 0.9144, 0.8507, 0.3575], ["O", 0.0202, 0.3851, 0.8801], ["O", 0.4421, 0.512, 0.0222], ["O", 0.7614, 0.5321, 0.6939], ["O", 0.5471, 0.3195, 0.9779], ["O", 0.4684, 0.2588, 0.6123], ["In", 0.6024, 0.478, 0.9191], ["O", 0.287, 0.0782, 0.5242], ["O", 0.575, 0.6908, 0.5065], ["In", 0.8822, 0.2508, 0.9224], ["In", 0.9352, 0.2919, 0.5262], ["O", 0.3055, 0.4556, 0.8041], ["O", 0.9785, 0.1044, 0.9864], ["O", 0.8636, 0.0086, 0.1935], ["In", 0.7564, 0.7707, 0.8416], ["O", 0.2719, 0.6602, 0.096], ["O", 0.5023, 0.7243, 0.1297], ["O", 0.7754, 0.3983, 0.8946], ["O", 0.3753, 0.4175, 0.215], ["O", 0.8284, 0.6234, 0.4597], ["O", 0.9552, 0.0635, 0.4268], ["O", 0.991, 0.2476, 0.317], ["Hf", 0.6147, 0.1842, 0.9109], ["Hf", 0.333, 0.9184, 0.4451], ["O", 0.1035, 0.073, 0.2111], ["O", 0.3348, 0.0643, 0.7353], ["In", 0.9972, 0.9094, 0.5248], ["N", 0.613, 0.6424, 0.8603], ["Hf", 0.4032, 0.641, 0.4633], ["O", 0.5175, 0.0537, 0.9178], ["Hf", 0.4555, 0.0909, 0.609], ["Hf", 0.7019, 0.366, 0.6584], ["In", 0.89, 0.6885, 0.2926], ["Hf", 0.6796, 0.5567, 0.3933], ["N", 0.354, 0.7622, 0.8836], ["O", 0.0111, 0.7648, 0.622], ["O", 0.8801, 0.3512, 0.6895], ["O", 0.0638, 0.6686, 0.3998], ["Hf", 0.3973, 0.4086, 0.6613], ["O", 0.5858, 0.9442, 0.1924], ["O", 0.6793, 0.8576, 0.9771], ["In", 0.9255, 0.4119, 0.2835], ["In", 0.7652, 0.1049, 0.6529], ["O", 0.2998, 0.6121, 0.3204]]}, "structure_after_r2scan": {"lattice_angstrom": [[11.762, -0.033, 0.063], [-0.033, 11.655, 0.006], [0.063, 0.006, 11.764]], "sites_fractional": [["Hf", 0.8959, 0.4815, 0.7866], ["O", 0.7161, 0.6868, 0.2645], ["In", 0.0414, 0.9135, 0.26], ["O", 0.8914, 0.641, 0.8697], ["In", 0.3644, 0.3378, 0.3715], ["Hf", 0.02, 0.7323, 0.7967], ["Hf", 0.1914, 0.3247, 0.8605], ["O", 0.058, 0.0122, 0.6679], ["O", 0.0957, 0.2214, 0.5385], ["N", 0.7605, 0.2395, 0.5262], ["O", 0.2479, 0.2193, 0.3134], ["In", 0.6836, 0.2792, 0.3704], ["In", 0.2752, 0.0888, 0.1657], ["O", 0.483, 0.0309, 0.4471], ["O", 0.4412, 0.8958, 0.6015], ["O", 0.6694, 0.8853, 0.3925], ["O", 0.1241, 0.655, 0.9207], ["In", 0.3013, 0.5778, 0.9321], ["O", 0.3562, 0.9881, 0.2839], ["Hf", 0.1836, 0.1363, 0.6609], ["O", 0.4356, 0.7965, 0.37], ["O", 0.9428, 0.3297, 0.0942], ["Hf", 0.6092, 0.6164, 0.6723], ["Hf", 0.2052, 0.8058, 0.998], ["O", 0.6653, 0.2283, 0.7573], ["O", 0.3616, 0.4597, 0.4986], ["O", 0.4347, 0.163, 0.1449], ["O", 0.2672, 0.968, 0.03], ["O", 0.7374, 0.1472, 0.0121], ["O", 0.1179, 0.8736, 0.8672], ["In", 0.3603, 0.7725, 0.7043], ["In", 0.3405, 0.0631, 0.9028], ["O", 0.2896, 0.7569, 0.5351], ["O", 0.127, 0.1576, 0.8253], ["O", 0.6893, 0.1114, 0.3005], ["Hf", 0.1264, 0.1307, 0.3963], ["Hf", 0.5794, 0.7904, 0.2745], ["O", 0.52, 0.5914, 0.3223], ["In", 0.7288, 0.9863, 0.089], ["O", 0.7965, 0.9603, 0.552], ["N", 0.6765, 0.7788, 0.6885], ["O", 0.2046, 0.4305, 0.0065], ["In", 0.5235, 0.7661, 0.9596], ["Hf", 0.6233, 0.8747, 0.564], ["O", 0.2526, 0.2956, 0.697], ["O", 0.9092, 0.8671, 0.829], ["Hf", 0.804, 0.9972, 0.3746], ["Hf", 0.0036, 0.018, 0.8395], ["In", 0.038, 0.489, 0.0323], ["In", 0.3955, 0.3289, 0.0678], ["O", 0.9894, 0.4496, 0.4558], ["Hf", 0.4105, 0.5859, 0.1857], ["N", 0.9956, 0.5661, 0.1897], ["O", 0.1142, 0.8039, 0.1474], ["In", 0.1502, 0.6468, 0.2443], ["In", 0.963, 0.1636, 0.1601], ["Hf", 0.5118, 0.0828, 0.283], ["O", 0.2923, 0.2261, 0.9633], ["Hf", 0.9839, 0.6062, 0.527], ["O", 0.5117, 0.2463, 0.3516], ["O", 0.4269, 0.6056, 0.6492], ["O", 0.0199, 0.5661, 0.6975], ["O", 0.8704, 0.1169, 0.7945], ["O", 0.5527, 0.4373, 0.7403], ["N", 0.7551, 0.428, 0.3069], ["O", 0.6051, 0.0319, 0.6501], ["O", 0.154, 0.946, 0.4074], ["O", 0.6251, 0.466, 0.5283], ["N", 0.9105, 0.8531, 0.36], ["O", 0.0205, 0.385, 0.8769], ["O", 0.4458, 0.5105, 0.0255], ["O", 0.7588, 0.5288, 0.6934], ["O", 0.5423, 0.3133, 0.9677], ["O", 0.4676, 0.2606, 0.6099], ["In", 0.6049, 0.4748, 0.9181], ["O", 0.2777, 0.0805, 0.5213], ["O", 0.5758, 0.6937, 0.5091], ["In", 0.8799, 0.2498, 0.9313], ["In", 0.9349, 0.2904, 0.5128], ["O", 0.3082, 0.4546, 0.809], ["O", 0.9759, 0.1023, 0.9908], ["O", 0.8673, 0.0114, 0.1966], ["In", 0.7568, 0.7668, 0.8449], ["O", 0.2752, 0.6621, 0.0987], ["O", 0.5055, 0.725, 0.1308], ["O", 0.7791, 0.3983, 0.8986], ["O", 0.3767, 0.4167, 0.2161], ["O", 0.8293, 0.6243, 0.4601], ["O", 0.9585, 0.0663, 0.4293], ["O", 0.9935, 0.2505, 0.3198], ["Hf", 0.6125, 0.1766, 0.9066], ["Hf", 0.3311, 0.9178, 0.4429], ["O", 0.1071, 0.0738, 0.2159], ["O", 0.3307, 0.0628, 0.7312], ["In", 0.9887, 0.91, 0.5294], ["N", 0.6117, 0.6423, 0.8613], ["Hf", 0.4037, 0.641, 0.4648], ["O", 0.5116, 0.0471, 0.9082], ["Hf", 0.4539, 0.0913, 0.6068], ["Hf", 0.6986, 0.3634, 0.65], ["In", 0.8921, 0.6908, 0.2916], ["Hf", 0.6822, 0.5582, 0.3917], ["N", 0.353, 0.76, 0.8849], ["O", 0.009, 0.7644, 0.6246], ["O", 0.8766, 0.3477, 0.6803], ["O", 0.0641, 0.6749, 0.3982], ["Hf", 0.3959, 0.4099, 0.6632], ["O", 0.5855, 0.9448, 0.1905], ["O", 0.6825, 0.858, 0.9802], ["In", 0.9308, 0.414, 0.274], ["In", 0.7684, 0.1067, 0.6536], ["O", 0.3008, 0.6117, 0.3226]]}, "run_times": ["r²SCAN and HSE06 on the channel's crystal in our DFT code (4 atoms): 11 s on 16 vCPUs (Intel Xeon).", "melt, quench and vibrations of the glass with PET-MAD, 6 runs (112 atoms): 1,562 to 2,369 s each on 4 vCPUs (AMD EPYC, Intel Xeon).", "r²SCAN relaxation of the glass in our DFT code, 6 runs (112 atoms): 341 to 787 s each on 16 vCPUs (Intel Xeon).", "levels of the glass in our DFT code, once with HSE06 and twice with dielectric-dependent PBE0, 6 runs (112 atoms): 690 to 1,390 s each on 16 vCPUs (Intel Xeon).", "melt and quench of the insulator on the channel with PET-MAD, 10 runs (294 atoms): 1,203 to 3,436 s each on 16 vCPUs (AMD EPYC).", "r²SCAN relaxation of the stack in our DFT code, 10 runs (384 atoms): 500 to 1,212 s each on 16 vCPUs (Intel Xeon)."]}